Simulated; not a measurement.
{"formula": "Zn(IO3)2", "space_group": "P2_1", "property": "dielectric response", "method": {"name": "r²SCAN perturbation theory, at 0 K", "program": "dft", "known_error": "In our tests against measurements, in r²SCAN, electronic permittivities of main-group and closed-shell compounds were typically 4% too high (65 crystals), and static ones under 20 were 4% off (85, mostly measured at room temperature)."}, "notes": ["The indices and the reflectance, at normal incidence, hold well below the gap and above the vibrations, and the polarisability is by Clausius and Mossotti's relation. A single permittivity is a mean over directions, and the single index and the reflectance follow from the mean electronic permittivity. The principal indices are listed lowest first, and the birefringence is their spread.", "Tensors have x along a and y in the plane of a and b, and a Born tensor is that of the atom at its site's listed position, with a row for each direction of the field. An element's sites are numbered in the structure's order.", "The listed frequencies are harmonic, at Γ and transverse, with each degenerate set given once. Stability away from Γ wasn't calculated.", "The static permittivity is for a cell that keeps its shape, so it leaves out any part from a piezoelectric strain.", "The values leave out spin–orbit coupling.", "The remaining notes are on the crystal's structure and ground state.", "The gap in r²SCAN is typically 20 to 30% too narrow, by our tests."], "values": {"static_permittivity": 8.3, "electronic_permittivity": 3.88, "ionic_permittivity": 4.42, "refractive_index": 1.97, "principal_refractive_indices": [1.871, 2.008, 2.029], "birefringence": 0.158, "reflectance_below_the_gap": 0.107, "electronic_polarisability_Å3_per_formula_unit": 15.7, "static_permittivity_tensor": [[9.14, 0, -0.23], [0, 6.66, 0], [-0.23, 0, 9.1]], "electronic_permittivity_tensor": [[4.04, 0, 0.02], [0, 3.5, 0], [0.02, 0, 4.11]], "born_charges_e": [{"site": "Zn", "mean": 2.73, "tensor": [[3.04, -0.01, -0.42], [0.02, 2.09, 0.2], [0.42, 0.01, 3.07]]}, {"site": "I1", "mean": 3.89, "tensor": [[4.25, 0.08, -0.05], [0.02, 3.35, 0.53], [-0.45, 0.35, 4.07]]}, {"site": "I2", "mean": 3.66, "tensor": [[3.7, 0.2, 0.33], [-0.03, 3.15, 0.62], [0.27, 0.4, 4.12]]}, {"site": "O1", "mean": -1.73, "tensor": [[-2.45, 0.85, 0.44], [0.14, -1.36, 0.27], [0.21, 0.15, -1.38]]}, {"site": "O2", "mean": -1.8, "tensor": [[-1.58, -0.78, -0.45], [-0.25, -1.56, -0.74], [-0.61, -1.35, -2.25]]}, {"site": "O3", "mean": -1.61, "tensor": [[-1.36, -0.44, 0.59], [-0.19, -1.1, -0.38], [0.39, 0.35, -2.36]]}, {"site": "O4", "mean": -1.8, "tensor": [[-1.57, 0.61, 0.31], [0.54, -1.72, -0.71], [0.39, -1.33, -2.1]]}, {"site": "O5", "mean": -1.68, "tensor": [[-2.23, -1.23, -0.18], [-0.69, -1.5, -0.24], [-0.11, -0.08, -1.3]]}, {"site": "O6", "mean": -1.68, "tensor": [[-1.8, 0.2, -0.56], [-0.22, -1.34, 0.21], [-0.51, 0.62, -1.88]]}], "infrared_active_frequencies_cm-1": [60, 65, 80, 81, 101, 110, 110, 126, 130, 143, 148, 149, 154, 168, 170, 175, 176, 181, 188, 191, 205, 213, 220, 231, 239, 240, 263, 320, 321, 332, 342, 346, 354, 380, 381, 405, 417, 419, 441, 689, 709, 715, 715, 726, 731, 743, 768, 776, 785, 794, 818], "permittivity_that_each_adds": [0.01, 0.04, 0.01, 0.06, 0.09, 0.03, 0.01, 0.06, 0.0, 0.12, 0.03, 0.01, 0.18, 0.03, 0.11, 0.0, 0.42, 0.01, 0.0, 0.26, 0.07, 0.03, 0.09, 0.23, 0.0, 0.5, 0.04, 0.25, 0.2, 0.15, 0.03, 0.05, 0.04, 0.07, 0.13, 0.01, 0.21, 0.06, 0.01, 0.02, 0.0, 0.32, 0.01, 0.32, 0.0, 0.02, 0.06, 0.0, 0.0, 0.0, 0.0], "other_optical_frequencies_cm-1": [], "highest_polar_longitudinal_frequency_cm-1": 824}, "structure": {"cell": {"a": 5.493, "b": 5.176, "c": 9.42, "beta": 90.47}, "sites": [["Zn", "2a", 0.2312, 0, 0.2449], ["I", "2a", 0.2629, 0.433, 0.5669], ["I", "2a", 0.2698, 0.9139, 0.8995], ["O", "2a", 0.0129, 0.769, 0.3751], ["O", "2a", 0.0929, 0.7167, 0.776], ["O", "2a", 0.1507, 0.7902, 0.066], ["O", "2a", 0.338, 0.2219, 0.419], ["O", "2a", 0.4465, 0.2318, 0.1036], ["O", "2a", 0.4704, 0.2828, 0.6948]], "relaxed_in": "r²SCAN", "starting_structure": "a calculated one from the Materials Project"}, "ground_state": {"method": "r²SCAN", "program": "dft", "energy_above_hull_meV_per_atom": 0, "magnetic_order": "none"}, "notes_on_the_results": {"notes": ["Of the 4.42 that the ions add to the mean permittivity, 0.50 comes from the vibration at 240 cm⁻¹ (kinetic energy 86% O and 10% Zn) and 0.42 from that at 176 cm⁻¹ (63% Zn, 20% I and 16% O). The lowest vibration that adds 0.1 or more is at 143 cm⁻¹ (44% Zn, 38% O and 18% I), and adds 0.12. The polar vibrations' mean frequency, weighted by what each adds and taken over inverse squares, is 214 cm⁻¹. That leaves out those under 81 cm⁻¹, which together add only 0.06.", "The lowest optical vibration's kinetic energy is 63% I and 33% O, and the highest one's 89% O and 11% I."]}, "run_times": {"this_property": ["r²SCAN DFPT Γ-point phonons, permittivity and Born charges with their ground state (18 atoms, 36 k-points, further k-points of its own for the field's response): 57 s on 16 vCPUs (AMD EPYC)."]}}